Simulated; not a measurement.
{"formula": "ZrCl4", "space_group": "P2/c", "property": "relaxed structure and formation energy", "method": {"name": "r²SCAN+rVV10", "program": "dft", "known_error": "On crystals of molecules or chains in our tests, it missed measured formation enthalpies by 0.07 eV per atom and volumes by 3% on average. Its competing phases and elements may have used any of our builds. Put on one zero, their energies agreed within 0.13 meV per atom in nine of ten, but about one magnetic run in fifty ended in another state."}, "notes": ["A learned potential took the relaxation's first steps, and DFT finished it. No distortion of lower symmetry was looked for, except any that an order of spins or orbitals brings, so the crystal may be unstable against one.", "The hull is built from a list of measured and predicted phases of these elements, in the same method. Most of those were relaxed by a learned potential and then loosely by DFT, which in a few left the potential's cell as it was.", "In our tests the cohesive energies of 22 transition metals missed by 0.4 eV per atom on average, and a compound carries its elements' errors in proportion.", "A label such as Cl1 counts that element's sites, in the structure's order.", "The gap of a halide in r²SCAN+rVV10 is typically 25 to 35% too narrow, by our tests."], "structure": {"cell": {"a": 6.307, "b": 7.341, "c": 6.214, "beta": 109.05}, "sites": [["Zr", "2e", 0, 0.1672, 0.25], ["Cl", "4g", 0.2306, 0.1093, 0.9973], ["Cl", "4g", 0.2572, 0.3684, 0.4852]], "relaxed_in": "r²SCAN+rVV10", "before_relaxation": {"source": "a measured one from the Crystallography Open Database", "space_group": "P2/c", "cell": {"a": 6.361, "b": 7.407, "c": 6.256, "beta": 109.3}, "sites": [["Zr", "2e", 0, 0.1641, 0.25], ["Cl", "4g", 0.2263, 0.1076, 0.9978], ["Cl", "4g", 0.2552, 0.3629, 0.4795]]}}, "values": {"formation_energy_eV_per_atom": -2.161, "energy_above_hull_meV_per_atom": 0, "cohesive_energy_eV_per_atom": 4.41, "band_gap_eV": 3.92, "gap_is_direct": false, "least_direct_gap_eV": 3.94, "density_g_per_cm3": 2.85, "volume_Å3_per_atom": 27.19, "magnetic_order": "none", "dimensions_of_bonding": 1, "is_polar": false, "nearest_neighbours_Å": {"Zr–Cl": 2.32}, "neighbours": {"Zr": "6 Cl (2 at 2.32, 2 at 2.50 and 2 at 2.67 Å) [ZrCl₆ octahedron, uneven bonds, angles 80 to 101°]", "Cl1": "2 Zr at 2.50 and 2.67 Å (100° apart)", "Cl2": "1 Zr at 2.32 Å"}, "shortest_distances_of_other_pairs_Å": {"Zr–Zr": 3.96}, "lowest_mixture_of_other_formulas": [{"formula": "ZrCl3", "space_group": "P-1", "share_of_atoms": 0.8, "formation_energy_eV_per_atom": -2.112, "structure_is_from": "the Materials Project"}, {"formula": "Cl2", "space_group": "Cmce", "share_of_atoms": 0.2, "formation_energy_eV_per_atom": -0.207, "structure_is_from": "the Materials Project"}], "energy_above_that_mixture_meV_per_atom": -430}, "measured": ["Measured at an unlisted temperature: a = 6.361 Å, b = 7.407 Å, c = 6.256 Å and β = 109.30° (Krebs, Zeitschrift für anorganische und allgemeine Chemie 378, 263, 1970; COD 1537550). The relaxed volume is 2.2% smaller. In the measured cell, the relaxed fractional coordinates put every atom within 0.06 Å of its measured place.", "The measured enthalpy of formation is −2.035 eV per atom, by reaction calorimetry with liquid chlorine, taken here to be of the form with space group P2/c (Gross et al., Transactions of the Faraday Society, 1957).", "The measured heat capacity is 23.96 J/(K·mol of atoms), at 298.15 K (quoted by the CRC Handbook of Chemistry and Physics, 2000).", "The measured standard entropy is 36.32 J/(K·mol of atoms), at 298.15 K (quoted by the CRC Handbook of Chemistry and Physics, 2000).", "A measured enthalpy of formation is usually for about 298 K, and from the elements in their standard states. It includes zero-point motion and the heat that the compound and its elements take up from 0 K, which a calculated formation energy leaves out.", "Measured: cohesive energy 4.28 eV per atom (heats of formation).", "Measured: density 2.803 g/cm³ (monoclinic, 288 K).", "Measured: density 2.8 g/cm³ (298 K).", "Measured: density 2.8 g/cm³ (specific gravity).", "Measured: formation enthalpy -981.8 kJ/mol.", "Measured: formation enthalpy -230 kcal/mol, or -1.99 eV/atom (298 K).", "Measured: formation enthalpy -980.52 kJ/mol, or -2.0325 eV/atom (polycrystal, 298.15 K, chlorination calorimetry).", "Measured: volume 27.82 Å³/atom (diffraction)."], "notes_on_the_results": {"notes": ["Through its 6 Cl, Zr shares edges with 2 Zr.", "The strongest bonds, judged by their lengths, form chains, and the shortest contact between those is Cl–Cl at 3.57 Å.", "The formation energy is relative to ω-Zr (lower in r²SCAN+rVV10 than its usual form) and Cl₂ molecules.", "No moments survive from a start with parallel spins.", "The band gap is indirect, from Γ to a point near k = (0.34, 0, −0.47). The least direct gap lies at a point near k = (0.36, 0, −0.44). Here k is in the reciprocal axes of the conventional cell."]}, "run_times": {"relaxation_and_ground_state": ["r²SCAN+rVV10 single point (10 atoms, 36 k-points, spin-polarised): 10 s on 4 vCPUs (AMD EPYC).", "r²SCAN+rVV10 relaxation, 2 runs (10 atoms): 7 s (36 k-points, 8 steps) and 8 s (144 k-points, 2 steps) on 16 vCPUs.", "r²SCAN+rVV10 single point with band energies (10 atoms, 45 k-points, bands at 86 k-points): 8 s on 16 vCPUs (AMD EPYC).", "r²SCAN+rVV10 single point with band energies, 3 runs (10 atoms, 45 k-points): from 8 s (bands at 10 k-points) to 10 s (bands at 25 k-points) on 4 vCPUs (AMD EPYC), summing to 27 s.", "Together these used 8.6 vCPU-minutes."]}}